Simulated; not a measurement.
{"formula": "Ra2UZrO6", "space_group": "Fm-3m", "property": "band gap", "method": {"name": "HSE06, without phonons or spin–orbit coupling", "program": "dft", "known_error": "We have no test on such magnets, and in our tests on four magnetic dioxides of actinides HSE06 missed the measured gap by 0.3 eV on average."}, "notes": ["Whether the gap is direct is judged in the zone of the magnetic cell, which is twice as large as the crystal's primitive cell and folds its bands.", "Spin–orbit coupling, which is left out, splits a partly filled f shell, and may change this gap markedly.", "The remaining notes are on the crystal's structure and ground state.", "Nearly all the compounds of Ra from which the hull is built are copies of like elements' compounds, so a missing competing phase is likelier than usual.", "The ground state's moments on uranium are the spins alone, without the orbital moments that spin–orbit coupling brings. The real moments on uranium, and their order, may be quite different, or they may vanish.", "r²SCAN+U can choose the wrong magnetic order, or give one to a crystal that really has none."], "caution": "Some of these results are doubtful; see the notes after them.", "structure": {"cell": {"a": 8.736}, "sites": [["Ra", "8c", 0.25, 0.25, 0.25], ["U", "4a", 0, 0, 0], ["Zr", "4b", 0.5, 0.5, 0.5], ["O", "24e", 0.2581, 0, 0]], "relaxed_in": "r²SCAN+U (U = 1 eV on uranium)", "starting_structure": "a guess, made by putting other elements into another crystal's structure, with its cell estimated from like compounds, by learned potentials and a fit to DFT's volumes"}, "values": {"band_gap_eV": 2.33, "gap_type": "direct", "least_direct_gap_eV": 2.33, "band_gap_with_spin_orbit_eV": null, "sizes_of_the_largest_moments_within_atomic_spheres_μB": {"U": 1.66}}, "ground_state": {"method": "r²SCAN+U", "program": "dft", "energy_above_hull_meV_per_atom": 4, "band_gap_eV": 1.59, "band_gap_with_spin_orbit_eV": 1.37, "magnetic_order": "antiferromagnetic"}, "notes_on_the_results": {"notes": ["HSE06's state is the lower of two that were found with the d or f orbitals filled differently, by 77 meV per atom.", "HSE06 with spin–orbit coupling isn't set up here for magnets. The change that the coupling makes in r²SCAN+U would leave a gap of 2.12 eV, but what it does to this partly filled shell there needn't hold in HSE06.", "The remaining notes are on the crystal's structure and ground state.", "An order of the f orbitals strains the crystal by up to 0.5% and shifts atoms by up to 0.01 Å, which is averaged out in the structure that is given."]}, "run_times": {"this_property": ["HSE06 single point with band energies, 2 runs (20 atoms, 16 k-points, bands at 2 k-points, spin-polarised): 5.2 to 6.1 min each on 32 vCPUs (Intel Xeon).", "PBEsol+U single point, 2 runs (20 atoms, 16 k-points, spin-polarised): 19 to 26 s each on 4 vCPUs (Intel Xeon).", "PBEsol+U search for the lowest filling of the orbitals (20 atoms, 16 k-points, spin-polarised, light settings): 6.7 min on 4 vCPUs (Intel Xeon).", "Together these used 6.5 vCPU-hours."]}}